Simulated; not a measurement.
{"formula": "B", "space_group": "R-3m", "property": "thermal expansion", "method": {"name": "the quasi-harmonic approximation to first order (Grüneisen's relation), by finite displacements in r²SCAN", "program": "The DFT code for the forces and stresses, with our own scripts for the phonons and their sums", "known_error": "In our test of r²SCAN on 31 insulators without moments, mostly simple and all bonded in three dimensions, the mean coefficient near 300 K was typically 9% from the measured one, and nine in ten were within 20%, while the seven whose axes were compared, all uniaxial, were typically 1 × 10⁻⁶/K off along an axis and 4 at worst, which a crystal that expands more may exceed."}, "notes": ["The phonons are frozen waves at 2 special wavevectors, in supercells of up to 48 atoms, with the crystal pulled and pushed by up to 0.8%.", "The modes and the stiffness are kept as at 0 K, so above 300 K a real crystal's coefficient usually rises further than these do.", "The full quasi-harmonic approximation, which lets the crystal soften as it swells and here, as a simplification, takes each frequency as a straight line in the strain, tends to overshoot in insulators.", "The listed modes are at the volume of 0 K, and their Grüneisen parameters are for pressure from all sides. A single mode's is less sure than a group's, above all at a low frequency.", "Left out are defects, melting and other changes of phase, and any anharmonicity beyond the modes' shift with strain.", "A mean coefficient is over the directions, and at one temperature unless a range is named. The bulk moduli are Reuss's bound. Those at 0 and 300 K are the static lattice's at those temperatures' volumes, so they have only the softening that comes from swelling. The modes are grouped by frequency, and their Grüneisen parameters are weighted by heat capacity. Those, the thermal pressures and any compliances are at the volume of 0 K with zero-point motion, and the mean coefficient is the thermal pressure over three times the modulus there.", "Wavevectors q are in the reciprocal axes of the conventional cell.", "The remaining notes are on the crystal's structure and ground state.", "The gap in r²SCAN is typically 20 to 30% too narrow, by our tests."], "structure": {"cell": {"a": 4.899, "c": 12.514}, "sites": [["B", "18h", 0.1185, 0.8815, 0.3914], ["B", "18h", 0.1371, 0.8629, 0.1424]], "relaxed_in": "r²SCAN", "starting_structure": "a measured one from the Crystallography Open Database"}, "values": {"mean_linear_expansion_at_300_K_1e-6_per_K": 3.6, "expansion_by_axis_at_300_K_1e-6_per_K": {"a": 3.7, "b": 3.7, "c": 3.2}, "thermal_pressure_by_axis_at_300_K_MPa_per_K": {"a": 2.2, "b": 2.2, "c": 2.2}, "compliances_at_0_K_per_TPa": {"S11 + S12": 1.83, "S13": -0.11, "S33": 1.65}, "mean_linear_expansion_by_temperature_1e-6_per_K": {"100 K": 0.3, "200 K": 1.8, "300 K": 3.6, "400 K": 4.9, "500 K": 5.9, "700 K": 6.9, "1000 K": 7.6, "1300 K": 7.9}, "mean_linear_expansion_from_300_to_1000_K_1e-6_per_K": 6.4, "fully_quasi_harmonic_expansion_at_300_K_1e-6_per_K": 3.6, "mean_gruneisen_parameter_at_300_K": 0.89, "mean_frequency_by_third_of_the_modes_cm-1": {"lowest": 461, "middle": 721, "highest": 933}, "gruneisen_parameter_by_third_of_the_modes": {"lowest": 0.8, "middle": 0.9, "highest": 1.0}, "part_of_mean_expansion_by_third_of_the_modes_1e-6_per_K": {"lowest": 1.7, "middle": 1.1, "highest": 0.7}, "thermal_pressure_at_300_K_MPa_per_K": 2.2, "zero_point_swelling_percent_of_volume": 1.28, "volume_at_300_K_Å3_per_atom": 7.32, "density_at_300_K_g_per_cm3": 2.45, "static_bulk_modulus_GPa": 214, "bulk_modulus_at_0_K_GPa": 206, "bulk_modulus_at_300_K_GPa": 205, "heat_capacity_at_constant_pressure_at_300_K_J_per_K_mol_atoms": 11.0, "specific_heat_at_300_K_J_per_g_K": 1.02, "calculated_wavevectors": [{"at": "q = (0, 0, 3/4)", "percent_of_zone": 25.0, "modes_as_cm-1_and_gruneisen_parameter": [[180, 0.22], [180, 0.22], [298, 0.89], [429, 0.32], [438, 0.27], [438, 0.27], [570, 0.53], [580, 1.19], [580, 1.19], [596, 1.0], [596, 1.0], [619, 0.87], [619, 0.87], [646, 0.9], [646, 0.9], [698, 0.92], [706, 0.76], [737, 0.88], [753, 0.78], [753, 0.78], [781, 0.96], [781, 0.96], [802, 1.41], [803, 0.67], [807, 1.0], [807, 1.0], [827, 0.9], [827, 0.9], [846, 1.18], [862, 0.85], [862, 0.85], [908, 1.17], [944, 0.92], [1130, 1.05], [1130, 1.05], [1168, 1.04]]}, {"at": "q = (0, 1/2, 1/4)", "percent_of_zone": 75.0, "modes_as_cm-1_and_gruneisen_parameter": [[252, 1.6], [318, 0.38], [341, 1.14], [369, 1.6], [422, 0.71], [427, 0.33], [538, 0.96], [549, 0.85], [560, 0.75], [582, 0.69], [593, 0.85], [601, 0.93], [614, 0.66], [641, 0.83], [651, 1.01], [681, 0.91], [690, 1.06], [693, 1.11], [738, 0.78], [762, 0.8], [763, 0.97], [791, 1.05], [791, 0.86], [804, 0.85], [810, 1.08], [819, 0.98], [838, 0.91], [848, 0.82], [861, 1.18], [874, 0.77], [896, 1.09], [914, 0.87], [932, 0.89], [1132, 1.05], [1139, 1.05], [1157, 1.04]]}]}, "measured": ["The measured bulk modulus is 224 GPa, by x-ray diffraction under pressure, on a single crystal (quoted by Chuvashova et al., Scientific Reports, 2017).", "The measured mean linear thermal expansion is 6.1 × 10⁻⁶/K, from 298 to 1,280 K, by x-ray diffraction, on a powder (Cherednichenko and Solozhenko, arXiv:1907.03144, 2019).", "The measured linear thermal expansion is 5.4 × 10⁻⁶/K, along c, from 298 to 1,280 K, by x-ray diffraction, on a powder (Cherednichenko and Solozhenko, arXiv:1907.03144, 2019). Expansion usually quickens as a crystal warms, so a value that takes in higher temperatures tends to lie above the one at 300 K.", "The measured linear thermal expansion is 6.4 × 10⁻⁶/K, in the basal plane, from 298 to 1,280 K, by x-ray diffraction, on a powder (Cherednichenko and Solozhenko, arXiv:1907.03144, 2019). Expansion usually quickens as a crystal warms, so a value that takes in higher temperatures tends to lie above the one at 300 K.", "Measured on B (β, R-3m): Grüneisen parameter 1 (high-temperature limit, thermal expansion data).", "Measured on B (β, rhombohedral, R-3m): Grüneisen parameter 1 (high-temperature value, thermal expansion).", "Measured on B (phase not stated): bulk modulus 187 GPa.", "Measured on B (phase not stated): bulk modulus 178 GPa (isothermal).", "Measured on B (alpha-B, rhombohedral, R-3m): bulk modulus 224 GPa (single crystal, single-crystal XRD under pressure).", "Measured on B (phase not stated): density 2460 kg/m³ (298 K).", "Measured on B (β-rhombohedral, R-3m): density 2.34 g/cm³ (grown with N2, under 0.2 wt% N).", "Measured on B (β-rhombohedral, R-3m): density 2340 kg/m³.", "Measured on B (beta, R-3m): heat capacity 2.646 cal/(mol K) (298 K).", "Measured on B (β-B, R-3m): heat capacity 11.2 J/(mol K) (298 K).", "Measured on B (phase not stated): linear thermal expansion coefficient 5 10⁻⁶/K (296 K, boron fibre, density 2.4 g/cm3).", "Measured on B (β, R-3m): linear thermal expansion coefficient 5 10⁻⁶/K (273 to 373 K).", "Measured on B (phase not stated): linear thermal expansion coefficient 5 10⁻⁶/K (273 to 373 K).", "Measured: volume 7.32 Å³/atom (diffraction)."], "ground_state": {"method": "r²SCAN", "program": "dft", "energy_above_hull_meV_per_atom": 0, "magnetic_order": "none"}, "notes_on_the_results": {"notes": ["As a check, a set that samples the zone more coarsely (one special wavevector, in a supercell of 24 atoms) gives a mean coefficient of 3.7 × 10⁻⁶/K and a mean Grüneisen parameter of 0.91. Along an axis the two sets' coefficients differ by up to 0.2 × 10⁻⁶/K. Both sets were chosen by the learned potentials PET-OMAD and PET-MAD, which give 3.1 and 5.3 × 10⁻⁶/K for the mean coefficient, on structures that the potentials relaxed and DFT didn't.", "In the coarser set of wavevectors, the Grüneisen parameters of the groups of modes differ by up to 0.06, and their mean frequencies by up to 1%.", "No mode at these wavevectors has a negative Grüneisen parameter.", "In DFT the crystal has no imaginary mode at the wavevectors that were calculated for these numbers, near the volume that zero-point motion gives it. It is stable throughout the zone in the learned potentials PET-OMAD, PET-MAD and PET-OMat, on structures that the potentials relaxed and DFT didn't.", "A separate calculation of its harmonic spectrum, by frozen waves, found no imaginary mode at its own wavevectors."]}, "run_times": {"this_property": ["The learned potential PET-OMAD, relaxation, and quasi-harmonic phonons in supercells (12-atom unit cell): 95 s on 4 vCPUs (AMD EPYC).", "The learned potential PET-MAD, relaxation, and quasi-harmonic phonons in supercells (12-atom unit cell): 2.0 min on 4 vCPUs (AMD EPYC).", "The learned potential PET-OMat, relaxation, and quasi-harmonic phonons in supercells (12-atom unit cell): 95 s on 4 vCPUs (AMD EPYC).", "r²SCAN single point, 18 runs (12 atoms, 320 k-points): 5 to 7 s each on 4 vCPUs (AMD EPYC), summing to 1.9 min.", "r²SCAN single point, 96 runs: from 7 s (24 atoms, 140 k-points) to 22 s (48 atoms, 72 k-points) on 16 vCPUs, summing to 22 min.", "Together these used 6.4 vCPU-hours."]}}